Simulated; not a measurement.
{"formula": "V5O9", "space_group": "P-1", "property": "relaxed structure and ground state", "method": {"name": "r²SCANh", "program": "dft", "in_general": "The crystal is relaxed with density functional theory in a plane-wave PAW code, using r²SCANh, a hybrid of r²SCAN with a tenth of exact exchange, with spin. DFT starts from a learned potential's guess (PET-MAD or PET-OMat) where that lies near the starting structure, and from the starting structure too where the guess goes far. A few collinear magnetic orders are tried wherever a moment survives, and the relaxation keeps the starting symmetry unless such an order lowers it. All this is at 0 K, for perfectly ordered crystals, without zero-point energy, spin–orbit coupling, a Hubbard U or long-range dispersion forces. Here r²SCAN relaxes each crystal first and searches its magnetic orders. r²SCANh then relaxes it again on a coarser k-mesh, and its energy is corrected to the usual mesh by the change that r²SCAN shows between the two. That leaves an error of about 2 meV per atom in an insulator, and up to 20 in a metal. Where both functionals give a crystal no moments and a gap of over 0.15 eV, and r²SCAN shows that the coarser mesh displaces its structure, that is corrected in the same way."}, "caution": "Some of these results are doubtful; see the notes after them.", "values": {"volume_Å3_per_atom": 10.06, "density_g_per_cm3": 4.7, "band_gap_eV": 0.86, "least_direct_gap_eV": 0.96, "magnetic_order": "ferromagnetic", "net_spin_moment_μB_per_formula_unit": 7.0, "largest_atomic_spin_moment_μB": 1.45}, "structure": {"cell": {"a": 5.486, "b": 6.923, "c": 8.39, "alpha": 70.79, "beta": 74.8, "gamma": 72}, "sites": [["V", "1a", 0, 0, 0], ["V", "1c", 0, 0.5, 0], ["V", "2i", 0.2631, 0.1842, 0.5768], ["V", "2i", 0.2783, 0.6776, 0.5852], ["V", "2i", 0.3651, 0.6619, 0.1931], ["V", "2i", 0.361, 0.1412, 0.2143], ["O", "2i", 0.0307, 0.6898, 0.7554], ["O", "2i", 0.0613, 0.7012, 0.422], ["O", "2i", 0.0962, 0.6898, 0.0816], ["O", "2i", 0.2565, 0.9566, 0.1427], ["O", "2i", 0.2813, 0.9981, 0.7947], ["O", "2i", 0.3125, 0.9632, 0.4661], ["O", "2i", 0.3719, 0.3456, 0.9788], ["O", "2i", 0.409, 0.35, 0.3272], ["O", "2i", 0.4186, 0.3685, 0.6329]], "relaxed_in": "r²SCANh", "starting_structure": "a measured one from the Crystallography Open Database", "before_relaxation": {"space_group": "P-1", "cell": {"a": 5.472, "b": 7.002, "c": 8.352, "alpha": 69.5, "beta": 75.09, "gamma": 71.01}, "sites": [["V", "1a", 0, 0, 0], ["V", "1c", 0, 0.5, 0], ["V", "2i", 0.2776, 0.1763, 0.5753], ["V", "2i", 0.2829, 0.6731, 0.5795], ["V", "2i", 0.3466, 0.6634, 0.203], ["V", "2i", 0.35, 0.1549, 0.208], ["O", "2i", 0.0272, 0.6879, 0.7593], ["O", "2i", 0.063, 0.7005, 0.4184], ["O", "2i", 0.085, 0.6939, 0.0793], ["O", "2i", 0.2566, 0.9657, 0.1373], ["O", "2i", 0.2822, 0.9892, 0.8004], ["O", "2i", 0.3109, 0.9667, 0.4596], ["O", "2i", 0.3743, 0.3509, 0.977], ["O", "2i", 0.4056, 0.3499, 0.3226], ["O", "2i", 0.4173, 0.3655, 0.6333]]}}, "measured": ["Measured at an unlisted temperature: a = 5.472 Å, b = 7.002 Å, c = 8.352 Å, α = 69.50°, β = 75.09° and γ = 71.01° (Journal of Solid State Chemistry, 1991; COD 1008536). The relaxed volume is 0.7% larger. In the measured cell, the relaxed fractional coordinates put every atom within 0.12 Å of its measured place."], "notes_on_the_results": {"notes": ["Relaxed V₅O₉: space group P-1, 28 atoms in the primitive cell, 10.06 Å³ per atom, 4.70 g/cm³", "Neighbours: V1, V2 and V6 have 6 O at 1.86 to 2.10 Å [VO₆ octahedron, uneven bonds, angles 79 to 101°]. V3 and V5 have 6 O at 1.71 to 2.22 Å [VO₆ octahedron, uneven bonds, angles 73 to 109°]. V4 has 6 O (1 at 1.70 and 5 at 1.94 to 2.16 Å) [VO₆ octahedron, uneven bonds, angles 75 to 108°]. O1 has 3 V (1 at 1.70, 1 at 2.04 and 1 at 2.10 Å). O2 has 3 V (1 at 1.71, 1 at 1.98 and 1 at 2.22 Å, the nearest two 129° apart). O3, O4 and O5 have 3 V at 1.86 to 1.99 Å. O6, O8 and O9 have 4 V at 1.94 to 2.22 Å. O7 has 3 V (1 at 1.75, 1 at 1.98 and 1 at 2.01 Å). The shortest V–V distance is 2.82 Å.", "Formation energy: −2.762 eV per atom, from bcc V (space group Im-3m) and O₂ molecules.", "Magnetism: ferromagnetic, with a net moment of 7.00 μB per formula unit (μ₀M = 0.579 T). The moments within atomic spheres, whose radii are about 0.4 of each atom's shortest bond and so grow with it, are V1 1.45, V2 1.43, V3 0.81, V4 0.84, V5 0.95, V6 1.40, O1 −0.09, O2 −0.08, O3 −0.04, O4 −0.06, O7 −0.07 μB. r²SCAN searched the magnetic orders from 46 collinear starts, and its best with opposed spins was then relaxed in r²SCANh too. In r²SCANh that lies 3.0 meV per V above parallel spins. In r²SCAN itself, the best order with opposed spins lies 17.5 meV per V above parallel spins.", "r²SCANh began from r²SCAN's result, and ran on a coarser k-mesh. r²SCAN makes this crystal a metal, unlike r²SCANh, so it can't correct the energy for that mesh, which may leave it off by a few meV per atom.", "r²SCAN had relaxed the crystal to 9.97 Å³ per atom.", "The first relaxation, in r²SCAN, ended with no gap, so r²SCANh was also started from the starting structure. That start ended within 4 meV per atom of the first, which is too near to rank them on these k-meshes. The first one's result is given.", "Band gap (r²SCANh): 0.86 eV, indirect, from the zone-boundary point k = (0, 0.5, 0) to a point near k = (0.4, 0, 0.07). Both edges belong to the majority spin. The least direct gap within one spin is 0.96 eV, at a point near k = (0.45, 0.32, 0.27). Here k is in the reciprocal axes of the conventional cell. On this structure r²SCAN has no gap."]}, "run_times": {"this_calculation": ["The learned potential PET-OMat, first guess at the structure, which DFT may not use (28 atoms): 11 s on 4 vCPUs (AMD EPYC).", "r²SCAN single point, 58 runs: from 17 s (28 atoms, 72 k-points, light settings) to 9.2 min (56 atoms, 40 k-points, spin-polarised, light settings) on 4 vCPUs, summing to 1.8 h.", "r²SCAN single point, 52 runs (spin-polarised): from 6 s (28 atoms, 24 k-points) to 4.9 min (56 atoms, 189 k-points) on 16 vCPUs, summing to 41 min.", "r²SCAN single point, 4 runs (spin-polarised, light settings): from 3 s (28 atoms, 80 k-points) to 4 s (56 atoms, 36 k-points) on one H100 GPU, summing to 15 s.", "r²SCAN relaxation, 5 runs (spin-polarised): from 88 s (28 atoms, 140 k-points, 9 steps) to 3.1 min (56 atoms, 80 k-points, 8 steps) on 16 vCPUs (AMD EPYC), summing to 11 min.", "r²SCAN relaxation (28 atoms, 160 k-points, spin-polarised, 10 steps): 10 s on one H100 GPU.", "r²SCAN+U single point, 77 runs: from 13 s (28 atoms, 24 k-points, spin-polarised, light settings) to 7.2 min (56 atoms, 40 k-points, spin-polarised, light settings) on 4 vCPUs, summing to 2.6 h.", "r²SCAN+U single point, 22 runs: from 10 s (28 atoms, 60 k-points, spin-polarised, light settings) to 2.7 min (28 atoms, 378 k-points, spin-polarised) on 16 vCPUs, summing to 17 min.", "r²SCAN+U single point, 6 runs (spin-polarised): from 4 s (28 atoms, 45 k-points) to 9 s (56 atoms, 48 k-points, light settings) on one H100 GPU, summing to 29 s.", "r²SCAN+U search for the lowest filling of the orbitals, 4 runs (28 atoms, 12 k-points, spin-polarised, light settings): 24 s to 18 min each on 4 vCPUs (Intel Xeon), summing to 31 min.", "r²SCAN+U single point, 3 runs (spin-polarised, light settings): from 73 s (56 atoms, 32 k-points) to 12 min (28 atoms, 72 k-points) on 16 vCPUs (AMD EPYC), summing to 16 min.", "r²SCAN+U single point, 2 runs (28 atoms, spin-polarised, light settings): 2.4 min (60 k-points) and 2.6 min (72 k-points) on 4 vCPUs.", "r²SCAN+U single point (28 atoms, 72 k-points, spin-polarised, light settings): 47 s on one H100 GPU.", "r²SCANh single point, 3 runs (28 atoms, spin-polarised): from 73 s (24 k-points) to 2.6 min (60 k-points) on 16 vCPUs (AMD EPYC), summing to 5.3 min.", "r²SCANh single point, 2 runs (56 atoms, 12 k-points, spin-polarised): 86 s to 2.8 min each on 32 vCPUs (Intel Xeon).", "PBEsol+U single point, 12 runs (spin-polarised): from 8 s (28 atoms, 12 k-points) to 27 s (56 atoms, 6 k-points) on 4 vCPUs, summing to 3.7 min.", "PBEsol+U search for the lowest filling of the orbitals, 3 runs (28 atoms, 12 k-points, spin-polarised, light settings): 1.7 to 7.0 min each on 4 vCPUs, summing to 11 min.", "PBEsol+U search for the lowest filling of the orbitals (56 atoms, 6 k-points, spin-polarised, light settings): 3.4 min on 16 vCPUs (AMD EPYC).", "PBEsol+U search for the lowest filling of the orbitals (56 atoms, 6 k-points, spin-polarised, light settings): 72 s on one H100 GPU.", "PBEsol+U single point, 2 runs (spin-polarised): 30 s (28 atoms, 12 k-points) and 5.3 min (56 atoms, 6 k-points) on 4 vCPUs (AMD EPYC).", "r²SCANh single point, 3 runs (28 atoms, spin-polarised): from 8.0 min to 13 min (both of those: 24 k-points) on 16 vCPUs (AMD EPYC), summing to 32 min.", "r²SCANh single point (56 atoms, 12 k-points, spin-polarised): 15 min on 32 vCPUs (AMD EPYC).", "r²SCANh relaxation, 2 runs (28 atoms, 24 k-points, spin-polarised, 14 steps): 8.0 to 12 min each on 16 vCPUs (AMD EPYC).", "r²SCANh relaxation, 2 runs (56 atoms, 12 k-points, spin-polarised): 13 min (13 steps) and 17 min (15 steps) on 32 vCPUs (Intel Xeon).", "r²SCANh single point, with its SCF unconverged, 2 runs (56 atoms, 12 k-points, spin-polarised): 9.1 to 12 min each on 32 vCPUs (Intel Xeon).", "r²SCAN single point with band energies, 4 runs (28 atoms, 336 k-points, spin-polarised): from 56 s (bands at 15 k-points) to 2.8 min (bands at 202 k-points) on 16 vCPUs, summing to 6.7 min.", "r²SCANh single point with band energies, 2 runs (28 atoms, 60 k-points, spin-polarised): 3.3 min (bands at 14 k-points) and 3.9 min (bands at 11 k-points) on 16 vCPUs (AMD EPYC).", "r²SCANh single point with band energies, unfinished (28 atoms, 60 k-points, bands at 11 k-points, spin-polarised): 5.0 h on 16 vCPUs (Intel Xeon).", "Together these used 182 vCPU-hours and 2.9 min of an H100."]}}